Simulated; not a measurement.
{"formula": "Rb3AgBe2F8", "space_group": "P-3m1", "property": "orbital make-up of the electronic states", "method": {"name": "r²SCAN, with Löwdin's projections of the states", "program": "our DFT code", "known_error": "In our tests on 61 crystals, our DFT code and VASP agreed within 0.05 eV on a centre and 1 point on a share nine times in ten, but another choice of orbitals often changes a share by 10 to 60% of itself, and typically moves a centre by 0.1 eV, or by 0.3 for an early metal's d and 0.7 for a metal's p."}, "notes": ["Our DFT code projects the states on free atoms' orbitals, made orthogonal by Löwdin's method, and our own script averages over energy, so counts and shares are approximate.", "A shell's centre is the mean energy of the middle 80% of its filled states, over all its element's atoms, and its marks are the means around their 10% and 90% points. Its count includes its share of the bonds, so a formally empty shell has one too.", "What a shell has below the lowest energy that is counted, as in the 2s bands of N, O and F, is left out, so its count can be short.", "Energies are from the valence-band top, and states are counted down to −12 eV, or −17 for Rb 4p. A shell may have gaps between its marks, so its centre is a mean and needn't be a level. Weight in a distant band can pull a mark far out, and the centre too.", "The shares of the highest filled and the lowest empty state are means over any states that are degenerate with them. Those within 0.3 eV can differ, since a flatter band nearby can outweigh that state.", "These states are calculated without spin–orbit coupling, which would split Rb 4p.", "The remaining notes are on the crystal's structure and ground state.", "r²SCAN puts Cu's and Ag's filled d levels too high, so such a compound's gap is typically 1 to 2 eV too narrow, and can close."], "caution": "Some of these results are doubtful; see the notes after them.", "values": {"filled_shells": {"Rb 4p": {"electrons_per_atom": 5.9, "centre_eV": -8.73, "lower_mark_eV": -8.9, "upper_mark_eV": -8.4}, "Ag 4d": {"electrons_per_atom": 10.0, "centre_eV": -0.62, "lower_mark_eV": -2.5, "upper_mark_eV": 0.0}, "F 2p": {"electrons_per_atom": 5.7, "centre_eV": -3.25, "lower_mark_eV": -4.9, "upper_mark_eV": -2.1}}, "shares_within_0.3_eV_of_the_valence_band_top_percent": {"Ag 4d": 82, "F 2p": 16, "the rest": 2}, "shares_within_0.3_eV_of_the_conduction_band_bottom_percent": {"F 2p": 6, "the rest": 94}, "shares_of_the_highest_filled_state_percent": {"Ag 4d": 81, "F 2p": 17, "the rest": 2}, "shares_of_the_lowest_empty_state_percent": {"F 2p": 4, "the rest": 96}}, "structure": {"cell": {"a": 5.814, "c": 7.544}, "sites": [["Rb", "1a", 0, 0, 0], ["Rb", "2d", "1/3", "2/3", 0.3324], ["Ag", "1b", 0, 0, 0.5], ["Be", "2d", "1/3", "2/3", 0.7775], ["F", "2d", "1/3", "2/3", 0.9773], ["F", "6i", 0.1886, 0.8114, 0.6996]], "relaxed_in": "r²SCAN", "starting_structure": "a calculated one, made by putting other elements into a structure from the Materials Project or the Crystallography Open Database and relaxing it with the learned potential PET-OMat"}, "ground_state": {"method": "r²SCAN", "program": "our DFT code", "energy_above_hull_meV_per_atom": 11, "magnetic_order": "none"}, "notes_on_the_results": {"notes": ["The highest energy at which Rb 4p holds most of the states is −8.54 eV, and the next band begins 2.85 eV above that.", "The rest of the states lies in shells that aren't named, such as most elements' outer s, or in no orbital, as between the atoms. At the conduction-band bottom it is so large that the named shells are a poor description. Most metals' empty p shells aren't projected on, so their neighbours' counts and shares take in part of that weight."]}, "run_times": {"this_property": ["Our DFT code, r²SCAN single point with density of states (14 atoms, 100 k-points, 968-point k-mesh for the density of states): 12 s on 16 vCPUs (Intel Xeon)."]}}